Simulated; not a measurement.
{"formula": "Bi3AlMo2O12", "space_group": "C2/c", "property": "relaxed structure and formation energy", "method": {"name": "r²SCAN", "program": "dft", "known_error": "On oxides and halides in our tests, it missed measured formation enthalpies by 0.07 eV per atom and volumes by 1% on average. Its competing phases and elements may have used any of our builds. Put on one zero, their energies agreed within 0.13 meV per atom in nine of ten, but about one magnetic run in fifty ended in another state."}, "notes": ["A learned potential took the relaxation's first steps, and DFT finished it. No distortion of lower symmetry was looked for, except any that an order of spins or orbitals brings, so the crystal may be unstable against one.", "The values with spin–orbit coupling rest on a further run, with no atom moved. All the others leave it out. In our tests on four compounds of Pb, formation energies lay 0.12 eV per atom below measured enthalpies on average without the coupling, and 0.03 below with it.", "The hull is built from a list of measured and predicted phases of these elements, in the same method. Most of those were relaxed by a learned potential and then loosely by DFT, which in a few left the potential's cell as it was.", "In our tests the cohesive energies of 22 transition metals missed by 0.4 eV per atom on average, and a compound carries its elements' errors in proportion.", "Without spin–orbit coupling, which lowers free atoms of Tl, Pb, Bi and Po, the cohesive energy is too high.", "A label such as Bi1 counts that element's sites, in the structure's order.", "Our list of phases has no other structure of this formula, so none was compared.", "With spin–orbit coupling a gap in r²SCAN is usually too narrow, so it needn't be nearer the real one than the gap without."], "caution": "Some of these results are doubtful; see the notes after them.", "structure": {"cell": {"a": 16.849, "b": 11.672, "c": 5.211, "beta": 107.73}, "sites": [["Bi", "4e", 0, 0.1527, 0.25], ["Bi", "8f", 0.1467, 0.3887, 0.3993], ["Al", "4e", 0, 0.6252, 0.25], ["Mo", "8f", 0.1702, 0.1278, 0.9278], ["O", "8f", 0.0461, 0.2965, 0.535], ["O", "8f", 0.0833, 0.4524, 0.9801], ["O", "8f", 0.0926, 0.0471, 0.6964], ["O", "8f", 0.1169, 0.2072, 0.1269], ["O", "8f", 0.2173, 0.2132, 0.7387], ["O", "8f", 0.2493, 0.0413, 0.1463]], "relaxed_in": "r²SCAN", "before_relaxation": {"source": "a guess, made by putting other elements into another crystal's structure, and relaxing or resizing it with learned potentials", "space_group": "C2/c", "cell": {"a": 16.815, "b": 11.692, "c": 5.21, "beta": 107.78}, "sites": [["Bi", "4e", 0, 0.1517, 0.25], ["Bi", "8f", 0.1466, 0.3882, 0.3984], ["Al", "4e", 0, 0.6253, 0.25], ["Mo", "8f", 0.1708, 0.1278, 0.9294], ["O", "8f", 0.0462, 0.2958, 0.5355], ["O", "8f", 0.0832, 0.453, 0.9799], ["O", "8f", 0.0929, 0.0469, 0.6986], ["O", "8f", 0.1172, 0.2066, 0.1284], ["O", "8f", 0.218, 0.213, 0.74], ["O", "8f", 0.2499, 0.0415, 0.1488]]}}, "values": {"formation_energy_eV_per_atom": -2.002, "energy_above_hull_meV_per_atom": 1, "cohesive_energy_eV_per_atom": 5.1, "band_gap_eV": 3.01, "gap_is_direct": false, "least_direct_gap_eV": 3.05, "density_g_per_cm3": 7.06, "volume_Å3_per_atom": 13.56, "magnetic_order": "none", "formation_energy_with_spin_orbit_eV_per_atom": -1.916, "band_gap_with_spin_orbit_eV": 2.9, "least_direct_gap_with_spin_orbit_eV": 2.95, "dimensions_of_bonding": 3, "is_polar": false, "nearest_neighbours_Å": {"Mo–O": 1.75, "Al–O": 1.79, "Bi–O": 2.22}, "neighbours": {"Bi1": "8 O (4 at 2.22 to 2.34 and 4 at 2.67 to 2.87 Å)", "Bi2": "8 O at 2.24 to 2.86 Å [BiO₈ triangular dodecahedron]", "Al": "4 O (2 at 1.79 and 2 at 1.80 Å) [AlO₄ tetrahedron, angles 104 to 119°]", "Mo": "4 O at 1.75 to 1.82 Å [MoO₄ tetrahedron, angles 106 to 115°]", "O1 and O2": "1 Al at 1.79 to 1.80 Å and 2 Bi at 2.22 to 2.29 Å", "O3, O5 and O6": "1 Mo at 1.75 to 1.78 Å and 2 Bi at 2.56 to 2.87 Å", "O4": "1 Mo at 1.82 Å and 2 Bi at 2.34 and 2.51 Å"}, "shortest_distances_of_other_pairs_Å": {"Bi–Al": 3.5, "Bi–Bi": 3.62, "Bi–Mo": 3.75, "Mo–Mo": 3.83, "Al–Al": 3.92, "Al–Mo": 3.97}, "lowest_mixture_of_other_formulas": [{"formula": "Bi2MoO6", "space_group": "Pca2_1", "share_of_atoms": 0.75, "formation_energy_eV_per_atom": -1.745, "structure_is_from": "the Materials Project"}, {"formula": "Al2Mo3O12", "space_group": "Pbcn", "share_of_atoms": 0.157, "formation_energy_eV_per_atom": -2.462, "structure_is_from": "the Materials Project"}, {"formula": "Al2O3", "space_group": "R-3c", "share_of_atoms": 0.093, "formation_energy_eV_per_atom": -3.308, "structure_is_from": "the Materials Project"}], "energy_above_that_mixture_meV_per_atom": 1}, "notes_on_the_results": {"notes": ["Through its 8 O, Bi1 shares edges with 4 Bi, and corners with 2 Al and 6 Mo. Through its 8 O, Bi2 shares edges with 4 Bi, and corners with 3 Al and 5 Mo. Through its 4 O, Al shares corners with 8 Bi. Through its 4 O, Mo shares corners with 8 Bi.", "The formation energy is relative to rhombohedral Bi, fcc Al, bcc Mo and O₂ molecules.", "The relaxed crystal is itself among the listed phases, one built by analogy with a form of Bi₃FeMo₂O₁₂.", "No moments survive from a start with parallel spins.", "The band gap is indirect, from a point near k = (1.33, 0, −0.38) to a point near k = (0.33, 0, −0.43). At their nearest, the two edges' k-points lie 0.24 Å⁻¹ apart. The least direct gap lies at a point near k = (0.5, 0, −0.43). Here k is in the reciprocal axes of the conventional cell.", "Its band edges weren't searched for again with spin–orbit coupling, so its gap with that may be too wide.", "Without spin–orbit coupling, a wide gap in r²SCAN of an oxide of Bi is typically within about 10% of the measured edge of absorption."]}, "run_times": {"relaxation_and_ground_state": ["The learned potential PET-MAD, first guess at the structure, which DFT may not use (36 atoms): 14 s on 4 vCPUs (AMD EPYC).", "r²SCAN single point, 2 runs (36 atoms): 13 s (24 k-points, spin-polarised) and 19 s (105 k-points) on 16 vCPUs (AMD EPYC).", "r²SCAN single point (36 atoms, 12 k-points): 16 s on 4 vCPUs (AMD EPYC).", "r²SCAN relaxation (36 atoms, 24 k-points, 7 steps): 13 s on 16 vCPUs (AMD EPYC).", "r²SCAN single point with band energies, 3 runs (36 atoms, 24 k-points): from 10 s (bands at 15 k-points) to 18 s (bands at 53 k-points) on 16 vCPUs (AMD EPYC), summing to 46 s.", "r²SCAN+SOC single point with band energies (36 atoms, 12 k-points, bands at 14 k-points): 27 s on 16 vCPUs (AMD EPYC).", "Together these used 33 vCPU-minutes."]}}